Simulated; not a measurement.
{"formula": "Al2CO", "space_group": "Pna2_1", "property": "Pockels effect", "method": {"name": "r²SCAN perturbation theory for χ⁽²⁾, the Raman tensors, the Born charges and the vibrations at Γ, in a clamped cell at 0 K and at low optical frequency", "program": "The DFT code for χ⁽²⁾, the Raman tensors and the refractive indices for the vibrations, the Born charges and the clamped permittivity for the crystal's structure, with our own scripts for combining those by Veithen, Gonze and Ghosez's formula", "known_error": "In our tests on ten bulk crystals with gaps over 1.5 eV in r²SCAN, a main entry was typically 16% from the measured one and 0.6 to 1.3 times it, but three or four times off against films of AlN and GaN, and other entries were rougher."}, "notes": ["r is in Voigt's notation, with x, y and z along a, b and c. Symmetry gives the entries that aren't listed, and all change sign in the inverted crystal.", "Each largest value is over all polarisations of the light and directions of the field. The field's sense, which isn't given, is the one that makes r positive, and its parts' signs follow that.", "A field E changes the refractive index n by −n³rE/2.", "The remaining notes are on the crystal's structure and ground state.", "The gap in r²SCAN is typically 20 to 30% too narrow, by our tests."], "structure": {"cell": {"a": 5.603, "b": 6.259, "c": 5.073}, "sites": [["Al", "4a", 0.0771, 0.1336, 0], ["Al", "4a", 0.0805, 0.618, 0.0049], ["C", "4a", 0.1015, 0.6236, 0.3842], ["O", "4a", 0.0795, 0.1239, 0.3819]], "relaxed_in": "r²SCAN", "starting_structure": "a calculated one from the Alexandria database"}, "values": {"largest_r_pm_per_V": 2.08, "largest_n3r_pm_per_V": 24.0, "largest_n3r_over_the_permittivity_along_the_field_pm_per_V": 2.09, "of_the_largest_r": {"light_polarised": "along c", "field": "along c", "electrons_part_pm_per_V": 0.44, "ions_part_pm_per_V": 1.64, "clamped_permittivity_along_the_field": 11.5, "vibrations_that_give_most": [{"frequency_cm-1": 449, "part_pm_per_V": 0.97, "kinetic_energy": "93% on Al"}, {"frequency_cm-1": 722, "part_pm_per_V": 0.39, "kinetic_energy": "83% on C and 15% on Al"}, {"frequency_cm-1": 484, "part_pm_per_V": 0.3, "kinetic_energy": "79% on O and 21% on Al"}]}, "r_pm_per_V": {"r33": 2.08, "r42": -0.83, "r23": -0.62, "r13": -0.46, "r51": -0.42}, "electrons_parts_pm_per_V": {"r33": 0.44, "r42": -0.01, "r23": -0.01, "r13": 0.18, "r51": 0.17}, "ions_parts_pm_per_V": {"r33": 1.64, "r42": -0.82, "r23": -0.6, "r13": -0.64, "r51": -0.6}, "refractive_indices_for_light_polarised": {"along a": 2.211, "along b": 2.205, "along c": 2.26}}, "measured": ["Measured on Al2OC (hexagonal, P63mc): refractive index 2.11 (at 589 nm, in the basal plane).", "Measured on Al2OC (hexagonal, P63mc): refractive index 2.16 (at 589 nm, along c)."], "ground_state": {"method": "r²SCAN", "program": "dft", "energy_above_hull_meV_per_atom": 82, "magnetic_order": "none"}, "notes_on_the_results": {"notes": ["The electrons' response keeps r²SCAN's own gap, which is about 3.5 eV on its k-mesh, though a mesh can miss the band edges. The cell is clamped, as above its acoustic resonances, so the part that a piezoelectric strain adds is left out.", "The product n³r is largest for about the same light and field as r.", "The ratio of n³r to the clamped permittivity along the field is largest for about the same light and field as r.", "The structure was relaxed with older ones, and in this build has forces of up to 0.02 eV/Å. The vibrations and the Born charges have the older ones too."]}, "run_times": {"this_property": ["r²SCAN DFPT Γ-point phonons, permittivity and Born charges with their ground state (16 atoms, 54 k-points, further k-points of its own for the field's response): 21 s on 16 vCPUs (AMD EPYC).", "r²SCAN DFPT Raman tensors and χ⁽²⁾ with their ground state (16 atoms, 3×3×3 k-mesh, further k-points of its own for the field's response): 98 s on 16 vCPUs (Intel Xeon).", "Together these used 32 vCPU-minutes."]}}